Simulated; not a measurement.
{"material": "amorphous Si₆₄C₂₀H₈N₈ at 2.580 g/cm³", "nominal_atomic_percent": {"C": 20.0, "H": 8.0, "N": 8.0, "Si": 64.0}, "how_its_cells_were_made": "Learned potentials (NEPs) cooled 6 melts of about 106 atoms (starting temperature 3100 to 3600 K) at 6.9 to 28 K/ps, at the stated density. Of several coolings of each, the amorphous one of lowest energy was annealed by the learned potential PET-MAD. The amorphous ones were 1 from NEP89 and 3 from the NEP fitted to PBEsol. VASP, in r²SCAN+rVV10 without spin, then relaxed each glass's atoms at 0 K. Springs hindered gas molecules from forming while it was hot. The density is an input. So fast a quench leaves far more dangling bonds than a real film has, and the composition may really crystallise or unmix.", "cells": 4, "density": {"method": "It's an input.", "g_per_cm3": 2.58}, "pressure": {"method": "The static pressure at that density, in r²SCAN+rVV10 by our DFT code.", "known_error": "It was within 1.5 GPa of VASP's in 19 films. It depends on the quench, and isn't a prediction of a deposited film's stress.", "gpa": -0.8}, "thermal_conductivity": {"method": "Calculated by the harmonic theory of Allen and Feldman, in r²SCAN+rVV10 without spin, by our plane-wave PAW DFT code. That relaxed each cell's atoms again at its volume, to 0.003 eV/Å, and found its force constants by perturbation theory, at 500 eV and the k-point (¼, ¼, ¼). They were interpolated to 4×4×4 wavevectors, with the long-ranged forces of the Born charges. Those forces are left out in cells 1, 3 and 4, where the filled and empty levels at that k-point, which may be a defect's, lie within 0.5 eV, and the levels there are smeared by 0.05 eV. A mode's diffusivity sums its couplings to the others by the heat flux, and we gave that sum's delta function a Gaussian's standard deviation of 1.3 to 1.4 meV, which is four spacings of the lower half of the modes. The modes have Bose–Einstein statistics, and the structure is frozen at every temperature. Anharmonicity, the long free paths of sound waves, any electrons' heat and a film's interfaces are left out.", "known_error": "It failed its check, and can read far too low. For 17 films of silicon nitride, silicon and carbon at room temperature, it gave a median 0.7 of the measured value, and 0.4 to 1.0 for eight in ten. It told them apart no better than one constant does. Hydrogenated silicon came out at a third of the measured value, and a bulk diamond-like carbon at under a tenth. Three carbon films read 0.8 to 1.5 at room temperature, and 0.4 to 0.9 at 100 K.", "numerical_tests": "In tests on ten networks' cells, more k-points moved the value at 300 K by 1% or less, and the Born charges' forces by up to 3%. Twice the atoms raised silicon's by 11%. VASP's force constants, with our own sum, agreed within about 1% in one cell.", "cautions": ["Some of these results are doubtful; see the notes after them."], "at_300_k_w_per_m_k": 0.832, "its_standard_error_over_the_cells": 0.01, "by_cell_at_300_k_w_per_m_k": {"1": 0.816, "2": 0.852, "3": 0.847, "4": 0.813}, "thermal_diffusivity_at_300_k_mm2_per_s": 0.43, "by_temperature_w_per_m_k": {"100 K": 0.406, "150 K": 0.588, "200 K": 0.705, "250 K": 0.781, "300 K": 0.832, "400 K": 0.892, "500 K": 0.925, "600 K": 0.944}, "notes_on_the_results": {"cautions": ["In every cell, halving or doubling the Gaussian changes the value at 100 K by 13 to 18%."]}}, "minimum_thermal_conductivity": {"method": "Cahill and Pohl's formula, for comparison, with the speeds of sound from Voigt's averages of VASP's r²SCAN+rVV10 elastic constants. For those a learned potential proposed how the ions follow a strain.", "known_error": "For 17 films, the value at 300 K was a median 0.75 of the measured one, and 0.55 to 1.5 for eight in ten. It told them apart no better than one constant does.", "longitudinal_and_transverse_speeds_km_per_s": [8.73, 5.18], "at_300_k_w_per_m_k": 1.4, "at_high_temperature_w_per_m_k": 1.8}, "thermodynamics": {"method": "Our harmonic sums over the same r²SCAN+rVV10 modes of our DFT code, at constant volume.", "known_error": "They weren't checked against measurements. They leave out anharmonicity, expansion, the glass transition and the configurational entropy.", "heat_capacity_j_per_g_k": {"100 K": 0.229, "150 K": 0.399, "200 K": 0.544, "250 K": 0.66, "300 K": 0.751, "400 K": 0.875, "500 K": 0.951, "600 K": 1.0}, "vibrational_entropy_at_300_k_j_per_k_and_mole_of_atoms": 13.7, "zero_point_energy_mev_per_atom": 95.5}, "vibrations": {"method": "Our sums over the same harmonic r²SCAN+rVV10 modes and Allen–Feldman diffusivities of our DFT code, with the cells pooled. A participation ratio is 1 where all atoms share a mode's energy equally.", "known_error": "They weren't checked against measurements. In four cells of various glasses, VASP's wavenumbers agreed within about 5 cm⁻¹ (root mean square). So small a cell describes the lowest band poorly, and overstates a localised mode's participation ratio.", "columns": ["per cent of the modes", "their mean diffusivity in mm²/s", "per cent of the conductivity at 300 K", "their mean participation ratio at Γ", "per cent of the infrared intensity at Γ, by the Born charges of cell 2"], "by_wavenumber_per_cm": {"0 to 200": [14.9, 0.811, 42.0, 0.33, 0.8], "200 to 400": [29.6, 0.487, 43.8, 0.42, 4.1], "400 to 600": [24.0, 0.208, 12.0, 0.28, 7.1], "600 to 800": [16.9, 0.064, 1.6, 0.12, 49.5], "800 to 1000": [11.1, 0.056, 0.7, 0.1, 31.2], "1000 to 1200": [0.7, 0.003, 0.0, 0.02, 2.3], "1200 to 1400": [0.2, 0.0, 0.0, 0.02, 0.0], "1800 to 2000": [0.1, 0.0, 0.0, 0.01, 0.0], "2000 to 2200": [1.6, 0.0, 0.0, 0.01, 4.9], "2200 to 2400": [0.5, 0.0, 0.0, 0.01, 0.1], "2800 to 3000": [0.2, 0.0, 0.0, 0.01, 0.0], "3000 to 3200": [0.2, 0.0, 0.0, 0.01, 0.0]}}, "notes_on_the_results": {"remarks": ["2 of the 6 melts ended with crystallites or stacked layers, and are left out."]}, "run_times": ["r²SCAN+rVV10 relaxation, perturbation theory and Allen–Feldman sums in our DFT code, 3 runs (103 to 108 atoms): 526 to 555 s each on 16 vCPUs (AMD EPYC).", "r²SCAN+rVV10 relaxation, perturbation theory with a field and Allen–Feldman sums in our DFT code (108 atoms): 740 s on 16 vCPUs (AMD EPYC)."]}